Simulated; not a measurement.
{"formula": "Ca2MnAs2", "space_group": "Ibam", "property": "magnetocrystalline anisotropy and orbital moments", "method": {"name": "r²SCAN with spin–orbit coupling, in the projected form, by second variation", "program": "dft", "known_error": "On insulators with first-row d³ or high-spin d⁵ ions in our tests, it missed the measured anisotropy by up to 0.35 meV per magnetic atom. On eight of those in the DFT code, second variation missed by up to 0.13 meV, which was half of that crystal's measured value, and gave the wrong sign for one with a tiny anisotropy. r²SCAN has no unique form for spins that can tilt. On 60 random magnets with small cells, in the DFT code but with older PAW data and coarser k-meshes, the spin–orbit part in its multicollinear form, which we trust less, differed from the projected form's by a median of 21%, and had the other sign for 6. In the projected form, second variation came within 10% of self-consistent runs for 56 of the 58 of those that had both."}, "notes": ["The anisotropy is for 0 K, and includes the dipolar energy. We haven't tested the orbital moments against measurements.", "The remaining notes are on the crystal's structure and ground state.", "r²SCAN can choose the wrong magnetic order, or give one to a crystal that really has none."], "caution": "The crystal's structure or ground state is in some doubt; see the notes after the results.", "values": {"anisotropy_constant_MJ_per_m3": 0.046, "anisotropy_energy_meV_per_magnetic_atom": 0.034, "easy_axis": "[−0.17 1 0]", "hard_axis": "c", "direction_is_clear_of_the_known_error": false, "orbital_moments_μB": {"spins along [−0.17 1 0]": {"Mn": 0.018}, "spins along [1 0.05 0]": {"Mn": 0.017}}}, "structure": {"cell": {"a": 6.591, "b": 12.15, "c": 6}, "sites": [["Ca", "8j", 0.1796, 0.3583, 0], ["Mn", "4a", 0, 0, 0.25], ["As", "8j", 0.2259, 0.1148, 0]], "relaxed_in": "r²SCAN", "starting_structure": "a calculated one from the Alexandria database"}, "ground_state": {"method": "r²SCAN", "program": "dft", "energy_above_hull_meV_per_atom": 0, "magnetic_order": "antiferromagnetic"}, "notes_on_the_results": {"notes": ["In the calculated order, spins are opposed in all of the Mn–Mn pairs at 3.00 Å. The real crystal's pattern can be another.", "Spin–orbit coupling is added to the collinear state by second variation. In r²SCAN the spin moments within atomic spheres are Mn ±3.88 μB. Without spin–orbit coupling, and on a rough k-mesh, the gap is about 1.4 eV.", "The easiest direction comes out as [−0.17 1 0]. Spins along [1 0.05 0] cost 0.0341 meV per magnetic atom more, and along c, the hardest, 0.1251. The barrier between the first two is K = 0.046 MJ/m³. K is less than semilocal functionals usually miss by in an insulator, so which direction is easier isn't settled. The order has less symmetry than the crystal, and this is for the domain whose spins are reversed by the shortest step along [1 −1 1] and kept by that along [111].", "In meV per magnetic atom, the energy along [1 0.05 0] less that along [−0.17 1 0] is made of +0.0329 from spin–orbit coupling in second variation and +0.0012 from the dipolar fields between the atoms (without a sample's shape). Half the change in each element's spin–orbit energy is Ca −0.0039, Mn +0.0237, As +0.0130. That splits what two elements cause together equally between them, and would add up to the first part if second order were exact.", "Orbital moments are means over a site's atoms, projected on orthogonalised (Löwdin) atomic orbitals, in second variation, and positive where parallel to the atom's spin.", "The dipolar part is summed over the spin density of the run without spin–orbit coupling. It leaves out each atom's field on itself, taking an atom to be all the points that lie nearest to it. With touching spheres as the atoms, it would be +0.0029 meV per magnetic atom, in place of +0.0012.", "In its projected form, r²SCAN sees the spin density only along the direction that is being tested, so a tilt of the spins away from that direction has no exchange field.", "The finest k-mesh has 200 points, with a smearing of 0.05 eV. The directions are compared by their free energies at that smearing. The PAW data and the cutoff, of 528 eV, are the defaults of the DFT code.", "The remaining notes are on the crystal's structure and ground state.", "Without a U, the gap in r²SCAN of a compound with moments on an open d shell can be several times too narrow."]}, "run_times": {"this_property": ["r²SCAN single point (20 atoms, 25 k-points, spin-polarised): 14 s on 8 vCPUs (Intel Xeon).", "NumPy and SciPy, dipolar sum over the spin density: 8 s on 8 vCPUs (Intel Xeon).", "r²SCAN single point with force-theorem magnetic anisotropy, continued from the converged state, 2 runs (20 atoms, 25 k-points, spin-polarised): 56 s and 3.5 min (200-point k-mesh for the non-self-consistent bands) on 8 vCPUs (Intel Xeon).", "Together these used 38 vCPU-minutes."]}}